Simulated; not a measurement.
{"formula": "MnAg4Au5", "space_group": "P4/mmm", "property": "Bader charges", "method": {"name": "r²SCAN, with Bader's analysis of the density", "program": "our DFT code", "known_error": "In our tests on over 100 crystals, our DFT code's and VASP's mean charges of an element differed by 0.01 e in the median, and by about 0.3 e at most, in perchlorates, where our DFT code's match a calculation with all the electrons."}, "notes": ["Sites are numbered by element in the order of the structure's list, and are given only where an element's atoms differ by 0.05 e or more.", "A Bader charge is not an oxidation state: in a salt it's usually smaller, and in an alloy it also counts how the atoms share the space.", "Our own script averages the atoms' charges, and gives any maximum of the density on a bond between two like atoms of a non-metal or metalloid to those atoms.", "Electrons between the atoms, as in an electride, count as an atom's unless the density has a maximum there.", "The values leave out spin–orbit coupling.", "The remaining notes are on the crystal's structure and ground state.", "r²SCAN can give a metal moments that are too large, or that the real one lacks, and can choose the wrong order."], "caution": "The crystal's structure or ground state is in some doubt; see the notes after the results.", "structure": {"cell": {"a": 3.436, "c": 14.712}, "sites": [["Mn", "1a", 0, 0, 0], ["Ag", "2g", 0, 0, 0.1986], ["Ag", "2g", 0, 0, 0.3995], ["Au", "1d", 0.5, 0.5, 0.5], ["Au", "2h", 0.5, 0.5, 0.0961], ["Au", "2h", 0.5, 0.5, 0.2988]], "relaxed_in": "r²SCAN", "starting_structure": "a calculated one from the Alexandria database"}, "values": {"mean_charges_e": {"Mn": 1.04, "Ag": 0.21, "Au": -0.37}, "charges_of_unlike_sites_e": {"Ag1": 0.18, "Ag2": 0.24, "Au1": -0.24, "Au2": -0.57, "Au3": -0.25}, "mean_basin_volumes_Å3": {"Mn": 11.4, "Ag": 15.8, "Au": 19.8}}, "ground_state": {"method": "r²SCAN", "program": "our DFT code", "energy_above_hull_meV_per_atom": 37, "magnetic_order": "antiferromagnetic"}, "notes_on_the_results": {"notes": ["The remaining notes are on the crystal's structure and ground state.", "Started from a learned potential's guess instead, DFT relaxes the crystal into another form, with space group P4/mmm and 17.19 Å³ per atom, which is 22 meV per atom lower, and which the energy above the hull doesn't count."]}, "run_times": {"this_property": ["Our DFT code, r²SCAN single point with Bader charges (20 atoms, 256 k-points, spin-polarised): 1.8 min on 16 vCPUs (Intel Xeon)."]}}